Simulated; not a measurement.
{"formula": "MoF5", "space_group": "Pbcm", "property": "a calculation that gave no result", "of": {"calculation": "magnetocrystalline anisotropy", "settings": {"functional": "r2SCAN", "self-consistent": false}}, "method": {"name": "magnetocrystalline anisotropy, for the crystal as relaxed in r²SCAN+U+rVV10 (U = 2.7 eV on Mo)", "program": "dft"}, "notes": ["The remaining notes are on the crystal's structure and ground state.", "r²SCAN+U+rVV10 can choose the wrong magnetic order, or give one to a crystal that really has none.", "A U can give moments to a compound with one d electron that really has none, as it does the metal SrVO₃, and VO₂, whose ions really pair."], "caution": "The crystal's structure or ground state is in some doubt; see the notes after the results.", "structure": {"cell": {"a": 7.585, "b": 7.787, "c": 5.902}, "sites": [["Mo", "4d", 0.2402, 0.0869, 0.25], ["F", "4c", 0.1498, 0.25, 0], ["F", "4d", 0.0106, 0.02, 0.25], ["F", "4d", 0.4243, 0.235, 0.25], ["F", "8e", 0.3168, 0.5568, 0.5233]], "relaxed_in": "r²SCAN+U+rVV10 (U = 2.7 eV on Mo)", "starting_structure": "a guess, made by putting other elements into another crystal's structure, and relaxing or resizing it with learned potentials"}, "ground_state": {"method": "r²SCAN+U+rVV10", "program": "dft", "energy_above_hull_meV_per_atom": 9, "magnetic_order": "antiferromagnetic"}, "notes_on_the_results": {"notes": ["The anisotropy is not settled, since the spins' response to spin–orbit coupling could not be solved in second variation. Self-consistent runs, which don't need that response, weren't made.", "The remaining notes are on the crystal's structure and ground state.", "The crystal lies 9 meV per atom above another structure of this formula, one from the Materials Project in space group C2/m.", "The gap in r²SCAN+U+rVV10 may be too narrow, but a U on Mo or W can also open a gap in a crystal that is really a metal."]}, "run_times": {"this_calculation": ["r²SCAN single point with force-theorem magnetic anisotropy, stopped by an error (24 atoms, 36 k-points, spin-polarised): 67 s on 16 vCPUs (AMD EPYC).", "r²SCAN single point (24 atoms, 36 k-points, spin-polarised): 1.8 min on 4 vCPUs (AMD EPYC).", "r²SCAN single point (24 atoms, 54 k-points, spin-polarised): 41 s on 16 vCPUs (AMD EPYC).", "pymatgen, Ewald sums of magnetic dipoles: 1 s on 4 vCPUs (AMD EPYC).", "Together these used 36 vCPU-minutes."]}}